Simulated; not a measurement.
{"formula": "RbAc(SO4)2", "space_group": "P-1", "property": "refractive index and optical absorption", "method": {"name": "r²SCAN by independent particles, moved to HSE06's gap, without excitons, local fields, phonons or spin–orbit coupling", "program": "dft", "known_error": "In our tests on 54 crystals with direct gaps over 1.2 eV, it missed the refractive index measured below the gap by 3% on average, while Abbe numbers were about a quarter too high, and absorption near the edge was often only half the measured."}, "notes": ["The onsets share the error of HSE06's gap. In our tests on 19 crystals other than halides to which it gave over 6 eV, HSE06 missed the measured gap, mostly an edge of absorption, by 0.65 eV on average, and was usually too narrow.", "The remaining notes are on the crystal's structure and ground state.", "The gap in r²SCAN is typically 20 to 30% too narrow, by our tests."], "caution": "The crystal's structure or ground state is in some doubt; see the notes after the results.", "values": {"refractive_index_at_long_wavelengths": 1.65, "electronic_permittivity": 2.72, "refractive_index_at_589_nm": 1.66, "refractive_index_at_589_nm_by_polarisation": {"at 18° from b": 1.65, "at 15° from a": 1.67, "at 28° from c": 1.67}, "birefringence_at_long_wavelengths": 0.024, "birefringence_at_589_nm": 0.025, "abbe_number": 79, "onset_of_direct_absorption_at_1_per_μm_eV": 8.35, "onset_above_band_gap_eV": 0.58, "onset_of_direct_absorption_at_10_per_μm_eV": 8.55, "direct_absorption_at_589_nm_per_μm": 0, "efficiency_of_an_ideal_solar_cell_0.5_μm_thick_by_direct_absorption_percent": 0.0}, "structure": {"cell": {"a": 5.526, "b": 7.245, "c": 8.807, "alpha": 85.88, "beta": 88.34, "gamma": 89.47}, "sites": [["Rb", "2i", 0.248, 0.1546, 0.3175], ["Ac", "2i", 0.1961, 0.3256, 0.802], ["S", "2i", 0.2616, 0.6751, 0.4282], ["S", "2i", 0.2694, 0.8069, 0.9521], ["O", "2i", 0.0447, 0.7985, 0.4183], ["O", "2i", 0.1013, 0.6557, 0.9163], ["O", "2i", 0.1744, 0.8802, 0.0942], ["O", "2i", 0.2435, 0.5469, 0.3047], ["O", "2i", 0.2647, 0.5776, 0.5804], ["O", "2i", 0.2803, 0.952, 0.8267], ["O", "2i", 0.4843, 0.7863, 0.4009], ["O", "2i", 0.4859, 0.2751, 0.0254]], "relaxed_in": "r²SCAN", "starting_structure": "a guess, made by putting other elements into another crystal's structure, and relaxing or resizing it with learned potentials"}, "ground_state": {"method": "r²SCAN", "program": "dft", "energy_above_hull_meV_per_atom": 0, "magnetic_order": "none"}, "notes_on_the_results": {"notes": ["Every transition is moved up by 1.12 eV, which makes the least direct gap 7.79 eV, as in HSE06. The band gap in HSE06 is 7.77 eV, and without phonons nothing is absorbed between the two.", "The transition across r²SCAN's least direct gap, at Γ, is forbidden or nearly so: its Kane energy 2|p|²/m is under 0.01 eV. The first transition at that point whose mean Kane energy is 1 eV or more lies 1.39 eV higher.", "Direct absorption that is under 1 per μm, but can still matter in a thick piece, begins at the least direct gap of 7.79 eV.", "Some polarisation reaches 1 per μm at 8.29 eV, and at 8.50 eV all of them do, a spread of 0.21 eV. The first polarisation lies at 52° from a and the last at 26° from b, 76° apart.", "Up to 15 eV, the mean ε₂, smoothed by 0.1 eV, has peaks of 3.9 at 11.5 eV and 2.9 at 14.6 eV.", "The remaining notes are on the crystal's structure and ground state.", "Learned potentials relaxed some other structures of this formula and put them higher, and DFT didn't calculate them, so one may still be lower."]}, "run_times": {"this_property": ["HSE06 single point with band energies (24 atoms, 18 k-points, bands at 8 k-points): 35 s on 32 vCPUs (Intel Xeon).", "r²SCAN single point with independent-particle optics, 2 runs (24 atoms, 48 k-points): 15 s (1 k-point for the optics, 79 empty bands) and 3.4 min (109 empty bands, k·p interpolation between the k-points) on 16 vCPUs (AMD EPYC).", "Together these used 77 vCPU-minutes."]}}